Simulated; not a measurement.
{"formula": "NbRu4Sn3", "space_group": "I4/mmm", "property": "a calculation that gave no result", "of": {"calculation": "magnetocrystalline anisotropy", "settings": {"functional": "r2SCAN", "self-consistent": false}}, "method": {"name": "magnetocrystalline anisotropy, for the crystal as relaxed in r²SCAN", "program": "dft"}, "caution": "The crystal's structure or ground state is in some doubt; see the notes after the results.", "structure": {"cell": {"a": 4.559, "c": 12.542}, "sites": [["Nb", "2a", 0, 0, 0], ["Ru", "8g", 0, 0.5, 0.1233], ["Sn", "2b", 0, 0, 0.5], ["Sn", "4e", 0, 0, 0.2474]], "relaxed_in": "r²SCAN", "starting_structure": "a calculated one from the Alexandria database"}, "ground_state": {"method": "r²SCAN", "program": "dft", "energy_above_hull_meV_per_atom": 58, "magnetic_order": "ferromagnetic", "kind_of_order_is_decided_in_this_method": false}, "notes_on_the_results": {"notes": ["The anisotropy is not settled, since the spins' response to spin–orbit coupling could not be solved.", "The remaining notes are on the crystal's structure and ground state.", "The magnetic order is undecided, since the lowest states are too close to rank with confidence. DFT often gives a metal weak moments that the real one lacks, so this one's may not be real.", "A distortion to a lower symmetry strains the crystal by up to 2.6%, which is averaged out in the structure that is given."]}, "run_times": {"this_calculation": ["r²SCAN single point with force-theorem magnetic anisotropy, stopped by an error (16 atoms, 162 k-points, spin-polarised): 47 s on 16 vCPUs (AMD EPYC)."]}}